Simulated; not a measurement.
{"formula": "Ba7Bi4O", "space_group": "C2/m", "property": "lattice thermal conductivity", "of": {"temperature_K": 300}, "method": {"name": "harmonic phonons by finite displacements in r²SCAN+rVV10", "program": "Our DFT code for the forces and phonopy 4.13 for the interpolation, with our own scripts for the force constants and sums", "known_error": "In our tests of r²SCAN, 11 of 136 crystals with a measured structure had an imaginary mode, and in 7 crystals whose lowest mode was at 20i to 73i cm⁻¹, VASP's lay within 9 cm⁻¹ of it."}, "notes": ["The vibrations are calculated without spin–orbit coupling, which can shift them with such heavy atoms.", "The remaining notes are on the crystal's structure and ground state.", "Without spin–orbit coupling, the gap in r²SCAN+rVV10 of a compound of Pb, Bi or Po can be far wider than the real one, as it is in PbTe and Bi₂Te₃.", "With spin–orbit coupling a gap in r²SCAN+rVV10 is usually too narrow, so it needn't be nearer the real one than the gap without."], "caution": "Some of these results are doubtful; see the notes after them.", "values": {"conductivity_W_per_m_K": null}, "structure": {"cell": {"a": 18.306, "b": 5.809, "c": 12.492, "beta": 127.83}, "sites": [["Ba", "2a", 0, 0, 0], ["Ba", "4i", 0.1411, 0, 0.5367], ["Ba", "4i", 0.2907, 0, 0.1395], ["Ba", "4i", 0.4318, 0, 0.7636], ["Bi", "4i", 0.0806, 0, 0.7864], ["Bi", "4i", 0.2215, 0, 0.3361], ["O", "2b", 0, 0.5, 0]], "relaxed_in": "r²SCAN+rVV10", "starting_structure": "a calculated one from the Alexandria database"}, "ground_state": {"method": "r²SCAN+rVV10", "program": "our DFT code", "energy_above_hull_meV_per_atom": 110, "magnetic_order": "none"}, "notes_on_the_results": {"notes": ["No conductivity was calculated, since the Boltzmann equation needs every phonon to be real.", "There are imaginary modes at 4 of the 6 wavevectors that were calculated. The lowest calculated mode is 119i cm⁻¹ at Γ. It has 80% of its kinetic energy on O and 20% on Ba, and moves the atoms mostly along b. O moves furthest. So the crystal would distort at 0 K, unless zero-point motion prevents it. Heat can make such a structure stable, which harmonic phonons can't show."]}, "run_times": {"this_property": ["Our DFT code, r²SCAN+rVV10 single point, 107 runs: from 12 s (12 atoms, 64 k-points) to 61 s (24 atoms, 32 k-points) on 16 vCPUs, summing to 69 min.", "Our DFT code, r²SCAN DFPT permittivity and Born charges with their ground state (12 atoms, 48 k-points, further k-points of its own for the field's response): 2.3 min on 16 vCPUs (AMD EPYC).", "phonopy, phonon spectrum and thermal properties from given force constants (12 atoms): 6 s on 4 vCPUs (Intel Xeon).", "phonopy, phonon density of states from given force constants (12 atoms): 3 s on 4 vCPUs (Intel Xeon).", "Together these used 19 vCPU-hours."]}}